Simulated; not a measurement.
{"formula": "CaSc3(BO3)4", "space_group": "R32", "property": "magnetic ground state among collinear orders", "method": {"name": "r²SCAN", "program": "dft", "known_error": "On oxides and halides that come out as metals without a U in our tests, it told rightly whether a magnet has a net moment or is an antiferromagnet in 25 of 44, and gave moments to 32 of 38 that have no magnetic order. Its competing phases and elements may have used one too. Put on one zero, their energies agreed within 0.13 meV per atom in nine of ten, but about one magnetic run in fifty ended in another state."}, "notes": ["The moments are spins alone, and a site's is that within a sphere whose radius is about 0.4 of its atom's shortest bond.", "A label such as O1 counts that element's sites, in the structure's order.", "Without a U, r²SCAN can turn an insulating oxide or halide with moments into a metal.", "r²SCAN can give a metal moments that are too large, or that the real one lacks, and can choose the wrong order."], "caution": "Some of these results are doubtful; see the notes after them.", "structure": {"cell": {"a": 9.787, "c": 7.964}, "sites": [["Ca", "3a", 0, 0, 0], ["Sc", "9d", 0.5478, 0, 0], ["B", "3b", 0, 0, 0.5], ["B", "9e", 0.4501, 0, 0.5], ["O", "9e", 0.5906, 0, 0.5], ["O", "9e", 0.86, 0, 0.5], ["O", "18f", 0.0199, 0.2119, 0.1825]], "relaxed_in": "r²SCAN", "starting_structure": "a calculated one from the Alexandria database"}, "values": {"magnetic_order": "ferromagnetic", "kind_of_order_is_decided_in_this_method": false, "net_moment_μB_per_formula_unit": 1.0, "magnetisation_T": 0.053, "site_moments_μB": {"O1": 0.05, "O2": 0.05, "O3": 0.07}, "spin_polarisation_at_fermi_level_percent": -98, "whole_band_gap_of_the_insulating_spin_eV": 5.4, "list_of_orders": [{"order": "parallel spins", "energy_meV_per_magnetic_atom": 0}, {"order": "no moments", "energy_meV_per_magnetic_atom": 3.1}]}, "ground_state": {"method": "r²SCAN", "program": "dft", "energy_above_hull_meV_per_atom": 54}, "notes_on_the_results": {"notes": ["By their coarse meshes of k-points, the list's energies can be several meV off.", "The polarisation is averaged over about 0.1 eV, and is negative since it favours the minority spin.", "The magnetic order is undecided, since no order with opposed spins was tried. The values are for parallel spins.", "This is the lowest state found from two collinear starts. The list's distances and energies, per O, are from rougher runs with fewer k-points, on the structure relaxed from parallel spins. With the two compared states relaxed and with the full k-points, the best other state lies 3.2 meV per O higher.", "The ground state's Fermi level lies about 0.2 eV below a gap of about 5.0 eV, with 1 hole between them for every 20 atoms. A functional without exact exchange, or a high symmetry, can spread out a carrier that the real crystal traps. It is a half-metal, with its gap in the majority spin."]}}